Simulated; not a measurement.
{"formula": "Rb2LiGaF6", "space_group": "R-3m", "property": "shifts of the vibrations at Γ with pressure", "method": {"name": "harmonic modes at Γ, from force constants by perturbation theory in r²SCAN, in cells with 2% less and more volume, with the shape and atoms relaxed", "program": "The DFT code, with our own scripts for the modes and their slopes", "known_error": "In our tests on 14 insulators without moments, half of 62 measured slopes, all under 10 cm⁻¹ per GPa, were met within 0.4, and nine in ten within 1.1."}, "notes": ["A Grüneisen parameter is −d ln ν/d ln V, and a slope is that times the frequency over the bulk modulus, both at zero pressure and 0 K.", "In our tests, two codes' Grüneisen parameters differed by up to 0.15 for lines above 170 cm⁻¹, and mostly by up to 0.4 for those from 90 to 150, and none under 90 was compared. For a line near 90 cm⁻¹ that pressure softens fast, they were −5.9 and −4.4.", "Polar modes are taken at their transverse frequencies.", "The remaining notes are on the crystal's structure and ground state.", "The gap of a halide in r²SCAN is typically 25 to 35% too narrow, by our tests."], "values": {"highest_mode_slope_cm-1_per_GPa": 6.4, "highest_mode_gruneisen_parameter": 0.56, "least_gruneisen_parameter_of_modes_from_50_cm-1": 0.28, "modes": [{"frequency_cm-1": 59, "symmetry": "Eu", "allowed_in": "infrared", "gruneisen_parameter": 2.3, "slope_cm-1_per_GPa": 2.9, "kinetic_energy_and_motion": "Rb 40%, F 33%, Ga 25%; shifts GaF₆ groups"}, {"frequency_cm-1": 78, "symmetry": "Eg", "allowed_in": "Raman", "gruneisen_parameter": 2.5, "slope_cm-1_per_GPa": 4.2, "kinetic_energy_and_motion": "Rb 70%, F 28%"}, {"frequency_cm-1": 86, "symmetry": "A1g", "allowed_in": "Raman", "gruneisen_parameter": 2.8, "slope_cm-1_per_GPa": 5.1, "kinetic_energy_and_motion": "Rb 99%"}, {"frequency_cm-1": 92, "symmetry": "A2u", "allowed_in": "infrared", "gruneisen_parameter": 2.2, "slope_cm-1_per_GPa": 4.3, "kinetic_energy_and_motion": "Rb 98%"}, {"frequency_cm-1": 94, "symmetry": "Eg", "allowed_in": "Raman", "gruneisen_parameter": 4.0, "slope_cm-1_per_GPa": 8.1, "kinetic_energy_and_motion": "F 68%, Rb 30%; turns GaF₆ groups"}, {"frequency_cm-1": 97, "symmetry": "A1g", "allowed_in": "Raman", "gruneisen_parameter": 2.1, "slope_cm-1_per_GPa": 4.4, "kinetic_energy_and_motion": "Rb 99%"}, {"frequency_cm-1": 106, "symmetry": "A2u", "allowed_in": "infrared", "gruneisen_parameter": 2.9, "slope_cm-1_per_GPa": 6.5, "kinetic_energy_and_motion": "Rb 53%, F 28%, Ga 17%"}, {"frequency_cm-1": 106, "symmetry": "Eg", "allowed_in": "Raman", "gruneisen_parameter": 2.5, "slope_cm-1_per_GPa": 5.7, "kinetic_energy_and_motion": "Rb 72%, F 28%"}, {"frequency_cm-1": 117, "symmetry": "Eu", "allowed_in": "infrared", "gruneisen_parameter": 2.5, "slope_cm-1_per_GPa": 6.2, "kinetic_energy_and_motion": "Rb 60%, F 24%, Ga 15%"}, {"frequency_cm-1": 119, "symmetry": "A2g", "allowed_in": "neither Raman nor infrared", "gruneisen_parameter": 2.6, "slope_cm-1_per_GPa": 6.5, "kinetic_energy_and_motion": "F 100%; turns GaF₆ groups"}, {"frequency_cm-1": 121, "symmetry": "Eg", "allowed_in": "Raman", "gruneisen_parameter": 2.3, "slope_cm-1_per_GPa": 5.9, "kinetic_energy_and_motion": "F 75%, Rb 25%; turns GaF₆ groups"}, {"frequency_cm-1": 123, "symmetry": "Eu", "allowed_in": "infrared", "gruneisen_parameter": 2.9, "slope_cm-1_per_GPa": 7.6, "kinetic_energy_and_motion": "Rb 50%, F 32%, Ga 17%"}, {"frequency_cm-1": 140, "symmetry": "A2g", "allowed_in": "neither Raman nor infrared", "gruneisen_parameter": 2.1, "slope_cm-1_per_GPa": 6.4, "kinetic_energy_and_motion": "F 100%; turns GaF₆ groups"}, {"frequency_cm-1": 146, "symmetry": "A2u", "allowed_in": "infrared", "gruneisen_parameter": 1.6, "slope_cm-1_per_GPa": 4.9, "kinetic_energy_and_motion": "Ga 52%, F 47%; shifts GaF₆ groups"}, {"frequency_cm-1": 180, "symmetry": "A1u", "allowed_in": "neither Raman nor infrared", "gruneisen_parameter": 1.35, "slope_cm-1_per_GPa": 5.2, "kinetic_energy_and_motion": "F 100%; bends GaF₆ groups"}, {"frequency_cm-1": 189, "symmetry": "Eu", "allowed_in": "infrared", "gruneisen_parameter": 1.55, "slope_cm-1_per_GPa": 6.2, "kinetic_energy_and_motion": "F 91%; bends GaF₆ groups"}, {"frequency_cm-1": 202, "symmetry": "Eu", "allowed_in": "infrared", "gruneisen_parameter": 1.33, "slope_cm-1_per_GPa": 5.7, "kinetic_energy_and_motion": "F 93%; bends GaF₆ groups"}, {"frequency_cm-1": 208, "symmetry": "A1u", "allowed_in": "neither Raman nor infrared", "gruneisen_parameter": 1.05, "slope_cm-1_per_GPa": 4.7, "kinetic_energy_and_motion": "F 100%; bends GaF₆ groups"}, {"frequency_cm-1": 243, "symmetry": "A2u", "allowed_in": "infrared", "gruneisen_parameter": 1.57, "slope_cm-1_per_GPa": 8.2, "kinetic_energy_and_motion": "F 45%, Li 33%, Ga 22%; bends GaF₆ groups"}, {"frequency_cm-1": 247, "symmetry": "Eg", "allowed_in": "Raman", "gruneisen_parameter": 2.7, "slope_cm-1_per_GPa": 14.3, "kinetic_energy_and_motion": "Li 50%, F 48%"}, {"frequency_cm-1": 253, "symmetry": "Eu", "allowed_in": "infrared", "gruneisen_parameter": 1.35, "slope_cm-1_per_GPa": 7.3, "kinetic_energy_and_motion": "F 45%, Li 34%, Ga 20%; bends GaF₆ groups"}, {"frequency_cm-1": 265, "symmetry": "A1g", "allowed_in": "Raman", "gruneisen_parameter": 1.01, "slope_cm-1_per_GPa": 5.7, "kinetic_energy_and_motion": "F 90%; bends GaF₆ groups"}, {"frequency_cm-1": 279, "symmetry": "Eg", "allowed_in": "Raman", "gruneisen_parameter": 0.68, "slope_cm-1_per_GPa": 4.0, "kinetic_energy_and_motion": "F 100%; bends GaF₆ groups"}, {"frequency_cm-1": 280, "symmetry": "Eu", "allowed_in": "infrared", "gruneisen_parameter": 0.28, "slope_cm-1_per_GPa": 1.6, "kinetic_energy_and_motion": "F 61%, Ga 39%; bends GaF₆ groups"}, {"frequency_cm-1": 298, "symmetry": "Eg", "allowed_in": "Raman", "gruneisen_parameter": 1.86, "slope_cm-1_per_GPa": 11.8, "kinetic_energy_and_motion": "F 66%, Li 34%"}, {"frequency_cm-1": 300, "symmetry": "A1g", "allowed_in": "Raman", "gruneisen_parameter": 0.53, "slope_cm-1_per_GPa": 3.4, "kinetic_energy_and_motion": "F 99%; bends GaF₆ groups"}, {"frequency_cm-1": 300, "symmetry": "A2u", "allowed_in": "infrared", "gruneisen_parameter": 0.87, "slope_cm-1_per_GPa": 5.6, "kinetic_energy_and_motion": "F 69%, Ga 22%; bends GaF₆ groups"}, {"frequency_cm-1": 317, "symmetry": "Eu", "allowed_in": "infrared", "gruneisen_parameter": 1.67, "slope_cm-1_per_GPa": 11.3, "kinetic_energy_and_motion": "Li 49%, F 39%"}, {"frequency_cm-1": 354, "symmetry": "Eg", "allowed_in": "Raman", "gruneisen_parameter": 0.89, "slope_cm-1_per_GPa": 6.7, "kinetic_energy_and_motion": "F 95%; stretches Ga–F antisymmetrically"}, {"frequency_cm-1": 380, "symmetry": "A1g", "allowed_in": "Raman", "gruneisen_parameter": 1.18, "slope_cm-1_per_GPa": 9.6, "kinetic_energy_and_motion": "Li 83%, F 16%"}, {"frequency_cm-1": 386, "symmetry": "A2u", "allowed_in": "infrared", "gruneisen_parameter": 0.82, "slope_cm-1_per_GPa": 6.7, "kinetic_energy_and_motion": "Li 53%, F 35%"}, {"frequency_cm-1": 394, "symmetry": "Eg", "allowed_in": "Raman", "gruneisen_parameter": 0.64, "slope_cm-1_per_GPa": 5.4, "kinetic_energy_and_motion": "F 93%; stretches Ga–F antisymmetrically"}, {"frequency_cm-1": 451, "symmetry": "Eu", "allowed_in": "infrared", "gruneisen_parameter": 0.92, "slope_cm-1_per_GPa": 8.8, "kinetic_energy_and_motion": "F 77%, Ga 23%; stretches Ga–F antisymmetrically"}, {"frequency_cm-1": 476, "symmetry": "A2u", "allowed_in": "infrared", "gruneisen_parameter": 0.86, "slope_cm-1_per_GPa": 8.7, "kinetic_energy_and_motion": "F 77%, Ga 22%; stretches Ga–F antisymmetrically"}, {"frequency_cm-1": 483, "symmetry": "Eu", "allowed_in": "infrared", "gruneisen_parameter": 0.56, "slope_cm-1_per_GPa": 5.8, "kinetic_energy_and_motion": "F 73%, Ga 25%; stretches Ga–F antisymmetrically"}, {"frequency_cm-1": 521, "symmetry": "A1g", "allowed_in": "Raman", "gruneisen_parameter": 0.85, "slope_cm-1_per_GPa": 9.4, "kinetic_energy_and_motion": "F 98%; stretches Ga–F symmetrically"}, {"frequency_cm-1": 541, "symmetry": "A1g", "allowed_in": "Raman", "gruneisen_parameter": 0.49, "slope_cm-1_per_GPa": 5.6, "kinetic_energy_and_motion": "F 96%; stretches Ga–F symmetrically"}, {"frequency_cm-1": 543, "symmetry": "A2u", "allowed_in": "infrared", "gruneisen_parameter": 0.56, "slope_cm-1_per_GPa": 6.4, "kinetic_energy_and_motion": "F 67%, Ga 31%; stretches Ga–F antisymmetrically"}], "bulk_modulus_GPa": 47, "percent_change_of_axes_for_1_percent_of_volume": {"a": 0.35, "c": 0.31}}, "structure": {"cell": {"a": 5.839, "c": 28.397}, "sites": [["Rb", "6c", 0, 0, 0.1275], ["Rb", "6c", 0, 0, 0.2833], ["Li", "6c", 0, 0, 0.4039], ["Ga", "3a", 0, 0, 0], ["Ga", "3b", 0, 0, 0.5], ["F", "18h", 0.1481, 0.8519, 0.4593], ["F", "18h", 0.1559, 0.8441, 0.0381]], "relaxed_in": "r²SCAN", "starting_structure": "a measured one from the Crystallography Open Database"}, "ground_state": {"method": "r²SCAN", "program": "dft", "energy_above_hull_meV_per_atom": 0, "magnetic_order": "none"}, "notes_on_the_results": {"notes": ["A separate calculation of its harmonic spectrum, by frozen waves, found no imaginary mode at its own wavevectors."]}, "run_times": {"this_property": ["r²SCAN relaxation in a fixed cell, 5 runs (20 atoms, 196 k-points): from 11 s (1 step) to 17 s (5 steps) on 16 vCPUs (AMD EPYC), summing to 66 s.", "r²SCAN DFPT Γ-point phonons with their ground state, 3 runs (20 atoms, 32 k-points): 31 to 58 s each on 16 vCPUs (Intel Xeon), summing to 2.2 min.", "Together these used 54 vCPU-minutes."]}}